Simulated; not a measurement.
{"formula": "Pd3Bi", "space_group": "Pmma", "property": "optical response and colour of a metal", "method": {"name": "r²SCAN", "program": "dft", "known_error": "In our tests on 21 metals, its reflectance near 633 nm missed the measured one by 4 percentage points in the median, but by 19 to 28 in copper, TiN and AuAl₂, and in an earlier test by 38 in VN."}, "notes": ["The spectrum is that of independent particles, without local fields or spin–orbit coupling. The free electrons' damping isn't calculated, but taken as 0.1 eV. The transitions between bands are smeared by 0.1 eV, and their lifetimes, which would smooth peaks and dips, are left out.", "A reflectance is a flat surface's at normal incidence, and the colour is that of its mirror reflection in daylight. They and ε are means over polarisations. The film is free-standing and has that mean ε, and the sunlight is AM1.5G. The sphere is far smaller than the wavelength, and a value for a range is a mean over photon energy.", "The lowest plasmon is taken as the first energy at which ε₁ rises through zero with an ε₂ under 2, or under 5 if that zero is sharp."], "values": {"unscreened_plasma_energy_of_free_electrons_eV": 3.52, "least_unscreened_plasma_energy_over_polarisations_eV": 3.05, "polarisation_of_plasmon_and_onset": "along c", "lowest_plasmon_eV": null, "interband_onset_eV": null, "reflectance_percent": {"450 nm": 54, "550 nm": 60, "633 nm": 62, "650 nm": 62}, "permittivity_at_633_nm": {"ε1": -6.9, "ε2": 22}, "interband_ε2": {"0.5 eV": 87, "0.75 eV": 65, "1 eV": 50, "1.25 eV": 39, "1.5 eV": 29, "2 eV": 22, "3 eV": 12, "5 eV": 7.1}, "plasmonic_quality_−ε1/ε2_at_633_nm": 0.31, "colour_CIELAB": {"L*": 82, "a*": 0, "b*": 5, "C*": 5}, "sunlight_absorbed_by_an_opaque_piece_percent": 36, "daylight_through_a_10_nm_film_percent": 23, "width_of_hyperbolic_range_eV": 0.0, "absorption_of_a_small_sphere_in_water_um2_per_um3": {"400 to 700 nm": 17, "700 to 1350 nm": 4.2}, "mean_interband_ε2_from_800_to_2500_nm": 52}, "structure": {"cell": {"a": 9.483, "b": 5.802, "c": 5.023}, "sites": [["Pd", "2a", 0, 0, 0], ["Pd", "2f", 0.25, 0.5, 0.356], ["Pd", "4h", 0, 0.2495, 0.5], ["Pd", "4k", 0.25, 0.2497, 0.843], ["Bi", "2b", 0, 0.5, 0], ["Bi", "2e", 0.25, 0, 0.3537]], "relaxed_in": "r²SCAN", "starting_structure": "a calculated one from the Materials Project"}, "ground_state": {"method": "r²SCAN", "program": "dft", "energy_above_hull_meV_per_atom": 0, "magnetic_order": "none"}, "notes_on_the_results": {"notes": ["The DFT code found the electrons' ground state again for the spectrum, with its own PAW datasets, at the structure that an earlier build had relaxed. The spectrum's ε₁ includes, at each photon energy, the part from the empty bands above those that are summed, and from the atoms' cores where their datasets allow that.", "The free electrons' plasma energy is 3.52 eV (3.2 along a, 3.0 along b and 4.2 along c). The plasmon is given for light polarised along c, where the crystal conducts best. That polarisation's ε₁ first rises through zero at 8.96 eV, but with an ε₂ of 3.1 that is too damped to count as a plasmon. With such a loss a zero counts only if its width is under a fifth of its energy, and this one's width is more than that energy. That polarisation has no plasmon up to 24 eV.", "For light polarised along c, the ε₂ of the transitions between bands is already over 1 at 0.3 eV, the lowest energy that is looked at, so no onset is given.", "The absorption of a small sphere of it in water has no strong, clear peak between 0.5 and 5 eV, but rises to 69 μm² per μm³ by 5 eV. The sphere's plasmon needs ε₁ near −3.5 and a small ε₂.", "From 7.58 eV to 7.96 eV, ε₁ is negative for one polarisation and positive for another, and that is the widest of several such stretches. But to count as hyperbolic it has to be larger in size than ε₂ in both, and no such range is 0.05 eV wide. Within that stretch it comes nearest at 7.76 eV, where ε is 0.12 + 4.0i along a, −0.31 + 4.1i along b and −0.27 + 3.9i along c."]}, "run_times": {"this_property": ["r²SCAN single point with independent-particle optics (16 atoms, 224 k-points, 144 empty bands, k·p interpolation between 112 of the k-points): 2.5 min on 16 vCPUs (Intel Xeon)."]}}